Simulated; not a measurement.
{"formula": "KLiAg2Cl4", "space_group": "I222", "property": "band gap", "method": {"name": "HSE06, without phonons or spin–orbit coupling, but for the values that name the coupling", "program": "dft", "known_error": "In our tests on 80 compounds of Cu or Ag, HSE06 missed the measured gap by 0.35 eV on average, and was usually too narrow."}, "notes": ["HSE06's band edges were sought on its k-mesh, at points where the ground state's bands lie at or near their edges, and where its own levels pointed to a narrower gap. So a place that symmetry doesn't fix is usually taken from those bands, and is only rough.", "Coordinates of k are in the reciprocal axes of the conventional cell."], "structure": {"cell": {"a": 6.857, "b": 7.061, "c": 7.634}, "sites": [["K", "2a", 0, 0, 0], ["Li", "2c", 0, 0, 0.5], ["Ag", "4j", 0, 0.5, 0.1913], ["Cl", "8k", 0.2042, 0.2024, 0.341]], "relaxed_in": "r²SCAN+rVV10", "starting_structure": "a calculated one from the Alexandria database"}, "values": {"band_gap_eV": 2.72, "gap_type": "indirect", "valence_top_at": "zone-boundary point k = (0, 0, 1)", "conduction_bottom_at": "Γ", "least_direct_gap_eV": 3.84, "least_direct_gap_at": "near k = (0, 0, 0.33)", "band_gap_with_spin_orbit_eV": 2.71}, "ground_state": {"method": "r²SCAN+rVV10", "program": "dft", "energy_above_hull_meV_per_atom": 24, "band_gap_eV": 1.83, "magnetic_order": "none"}, "notes_on_the_results": {"notes": ["The gap with spin–orbit coupling is HSE06's, less the 0.01 eV that the coupling takes from the gap in r²SCAN on this structure."]}, "run_times": {"this_property": ["HSE06 single point with band energies (8 atoms, 4×4×4 k-mesh, bands at 1 k-point): 9 s on 16 vCPUs (AMD EPYC).", "r²SCAN single point, 2 runs (8 atoms): 8 s (4×4×4 k-mesh) and 20 s (6×6×6 k-mesh) on 4 vCPUs (Intel Xeon).", "r²SCAN single point with band energies, 2 runs (8 atoms, 4×4×4 k-mesh): 10 s (bands at 16 k-points) and 11 s (bands at 70 k-points) on 4 vCPUs (Intel Xeon).", "r²SCAN+SOC single point with band energies (8 atoms, 4×4×4 k-mesh, with a search for the band edges over many further k-points): 17 s on 16 vCPUs (AMD EPYC).", "Together these used 10 vCPU-minutes.", "Of these, the runs added for a study of the band edges with spin–orbit coupling (methods run: r²SCAN, r²SCAN+SOC) used 7.8 vCPU-minutes.", "A calculation may also rest on runs that weren't added for it."]}}